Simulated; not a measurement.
{"series": "Responses to fields and strains: Fluorite oxides with 2 La on cation sites, 2 Y on cation sites and 2 anion vacancies, in a cell of 32 formula units, stress-free", "what_changes": "the host", "about": "These values are gathered from the members' own records, and the series may have further members that aren't given here. A pair of members is compared in the methods that have both. The methods disagree on it if two put it in opposite orders, each by more than any stated margin, and it's otherwise too close to tell if one is within that margin. Signs are counted likewise. A percentage is null where the mean size is within the margin. Agreement between methods doesn't show that they're right.", "quantities": [{"quantity": "the polar phase's mean static permittivity", "methods_and_checks": ["DFT, for one domain at 0 K, from structures that the learned potential PET-MAD proposed. Each functional has its own relaxations. Against measurements, the static permittivity of stress-free cells in r²SCAN+rVV10 had errors of −31 to +145% (8 values) in HfO2 and its alloys and −11 to +27% (6 values) in ZrO2 and its alloys."], "members": [{"member": "Hf0.5Zr0.5O2", "r²SCAN+rVV10": 24.2, "r²SCAN": 25.0, "PBEsol": 25.7, "LDA": 24.7, "HSE06": 24.3}, {"member": "HfO2", "r²SCAN+rVV10": 23.1, "r²SCAN": 23.5, "PBEsol": 24.9, "LDA": 24.6, "HSE06": 23.1}, {"member": "ZrO2", "note": "In every method the polar cell lies 29 to 31% of the way from the pure phase to the tetragonal phase, so its piezoelectric constants can be far from an undistorted one's. The polar phase's ions don't respond linearly to fields of ±1 MV/cm in r²SCAN+rVV10, so its linear values may hold only for much smaller ones.", "r²SCAN+rVV10": 31.0, "r²SCAN": 29.7, "PBEsol": 33.0, "HSE06": 28.3}], "agreement": {"margin": 0.3, "all methods": {"on_each_member's_sign": {"agree": 3, "disagree": 0}, "on_each_pair's_order": {"agree": 2, "disagree": 0, "too_close_to_tell": 1}}, "r²SCAN against r²SCAN+rVV10": {"on_each_member's_sign": {"agree": 3, "disagree": 0}, "on_each_pair's_order": {"agree": 3, "disagree": 0}, "mean_difference": -0.0333, "mean_absolute_difference_as_percent_of_the_mean_size": 3.2, "mean_absolute_difference_in_changes_between_members_as_percent_of_their_mean_size": 26.6}, "PBEsol against r²SCAN+rVV10": {"on_each_member's_sign": {"agree": 3, "disagree": 0}, "on_each_pair's_order": {"agree": 3, "disagree": 0}, "mean_difference": 1.77, "mean_absolute_difference_as_percent_of_the_mean_size": 6.8, "mean_absolute_difference_in_changes_between_members_as_percent_of_their_mean_size": 6.3}, "HSE06 against r²SCAN+rVV10": {"on_each_member's_sign": {"agree": 3, "disagree": 0}, "on_each_pair's_order": {"agree": 3, "disagree": 0}, "mean_difference": -0.867, "mean_absolute_difference_as_percent_of_the_mean_size": 3.6, "mean_absolute_difference_in_changes_between_members_as_percent_of_their_mean_size": 35.4}, "LDA against r²SCAN+rVV10": {"on_each_member's_sign": {"agree": 2, "disagree": 0}, "on_each_pair's_order": {"agree": 0, "disagree": 0, "too_close_to_tell": 1}, "mean_difference": 1.0, "mean_absolute_difference_as_percent_of_the_mean_size": 4.2, "mean_absolute_difference_in_changes_between_members_as_percent_of_their_mean_size": 90.9}}}, {"quantity": "the polar phase's e33, in C/m²", "methods_and_checks": ["DFT, for one domain at 0 K, from structures that the learned potential PET-MAD proposed. Each functional has its own relaxations. Signs are for an axis along the polarisation, as counted from the fluorite structure. This quantity wasn't checked against measurements in HfO2 or ZrO2."], "members": [{"member": "Hf0.5Zr0.5O2", "r²SCAN": -0.81, "PBEsol": -0.88, "LDA": -1.09, "HSE06": -0.72}, {"member": "HfO2", "r²SCAN": -0.86, "PBEsol": -0.88, "LDA": -0.92, "HSE06": -0.76}, {"member": "ZrO2", "note": "In every method the polar cell lies 29 to 31% of the way from the pure phase to the tetragonal phase, so its piezoelectric constants can be far from an undistorted one's. The polar phase's ions don't respond linearly to fields of ±1 MV/cm in r²SCAN+rVV10, so its linear values may hold only for much smaller ones.", "r²SCAN": -0.33, "PBEsol": 0.11}]}, {"quantity": "the polar phase's d33 with its plane clamped, in pm/V", "methods_and_checks": ["DFT, for one domain at 0 K, from structures that the learned potential PET-MAD proposed. Each functional has its own relaxations. Signs are for an axis along the polarisation, as counted from the fluorite structure. This quantity wasn't checked against measurements in HfO2 or ZrO2."], "members": [{"member": "Hf0.5Zr0.5O2", "r²SCAN": -2.12, "PBEsol": -2.43, "LDA": -2.91, "HSE06": -1.85}, {"member": "HfO2", "r²SCAN": -2.09, "PBEsol": -2.17, "LDA": -2.02, "HSE06": -1.74}, {"member": "ZrO2", "note": "In every method the polar cell lies 29 to 31% of the way from the pure phase to the tetragonal phase, so its piezoelectric constants can be far from an undistorted one's. The polar phase's ions don't respond linearly to fields of ±1 MV/cm in r²SCAN+rVV10, so its linear values may hold only for much smaller ones.", "r²SCAN": -0.25, "PBEsol": 2.09, "HSE06": 0.13}]}, {"quantity": "the tetragonal phase's mean static permittivity", "methods_and_checks": ["DFT, for one domain at 0 K, from structures that the learned potential PET-MAD proposed. Each functional has its own relaxations. Against measurements, the static permittivity of stress-free cells in r²SCAN+rVV10 had errors of −31 to +145% (8 values) in HfO2 and its alloys and −11 to +27% (6 values) in ZrO2 and its alloys."], "members": [{"member": "Hf0.5Zr0.5O2", "note": "In r²SCAN and HSE06 the tetragonal cell has distorted with the cell's own period, and only 67% of the Hf and Zr that could have eight bonds keep them. That can halve its permittivity. The other methods are in a less distorted form.", "r²SCAN+rVV10": 38.2, "r²SCAN": 40.3, "PBEsol": 40.3, "LDA": 34.2, "HSE06": 37.7}, {"member": "HfO2", "note": "In every method the tetragonal cell has distorted with the cell's own period, and only 52 to 67% of the Hf and Zr that could have eight bonds keep them. That can halve its permittivity.", "r²SCAN+rVV10": 34.1, "r²SCAN": 34.5, "PBEsol": 35.0, "LDA": 34.9, "HSE06": 32.3}, {"member": "ZrO2", "note": "In r²SCAN the tetragonal cell has distorted with the cell's own period, and only 76% of the Hf and Zr that could have eight bonds keep them. That can halve its permittivity.", "r²SCAN+rVV10": 34.8, "r²SCAN": 40.8, "PBEsol": 36.7, "LDA": 32.3, "HSE06": 37.6}], "agreement": {"margin": 0.3, "all methods": {"on_each_member's_sign": {"agree": 3, "disagree": 0}, "on_each_pair's_order": {"agree": 0, "disagree": 3}}, "r²SCAN against r²SCAN+rVV10": {"on_each_member's_sign": {"agree": 3, "disagree": 0}, "on_each_pair's_order": {"agree": 2, "disagree": 1}, "mean_difference": 2.83, "mean_absolute_difference_as_percent_of_the_mean_size": 7.9, "mean_absolute_difference_in_changes_between_members_as_percent_of_their_mean_size": 136.6}, "PBEsol against r²SCAN+rVV10": {"on_each_member's_sign": {"agree": 3, "disagree": 0}, "on_each_pair's_order": {"agree": 3, "disagree": 0}, "mean_difference": 1.63, "mean_absolute_difference_as_percent_of_the_mean_size": 4.6, "mean_absolute_difference_in_changes_between_members_as_percent_of_their_mean_size": 29.3}, "LDA against r²SCAN+rVV10": {"on_each_member's_sign": {"agree": 3, "disagree": 0}, "on_each_pair's_order": {"agree": 1, "disagree": 2}, "mean_difference": -1.9, "mean_absolute_difference_as_percent_of_the_mean_size": 6.8, "mean_absolute_difference_in_changes_between_members_as_percent_of_their_mean_size": 117.1}, "HSE06 against r²SCAN+rVV10": {"on_each_member's_sign": {"agree": 3, "disagree": 0}, "on_each_pair's_order": {"agree": 2, "disagree": 0, "too_close_to_tell": 1}, "mean_difference": 0.167, "mean_absolute_difference_as_percent_of_the_mean_size": 4.8, "mean_absolute_difference_in_changes_between_members_as_percent_of_their_mean_size": 112.2}}}, {"quantity": "the monoclinic phase's mean static permittivity", "methods_and_checks": ["DFT, for one domain at 0 K, from structures that the learned potential PET-MAD proposed. Each functional has its own relaxations. Against measurements, the static permittivity of stress-free cells in r²SCAN+rVV10 had errors of −31 to +145% (8 values) in HfO2 and its alloys and −11 to +27% (6 values) in ZrO2 and its alloys."], "members": [{"member": "Hf0.5Zr0.5O2", "r²SCAN+rVV10": 19.5, "r²SCAN": 20.0, "PBEsol": 20.5, "LDA": 19.3, "HSE06": 19.2}, {"member": "HfO2", "r²SCAN+rVV10": 18.5, "r²SCAN": 19.0, "PBEsol": 19.4, "LDA": 18.4, "HSE06": 18.2}, {"member": "ZrO2", "r²SCAN+rVV10": 20.6, "r²SCAN": 20.9, "PBEsol": 21.2, "LDA": 20.0, "HSE06": 20.0}], "agreement": {"margin": 0.2, "all methods": {"on_each_member's_sign": {"agree": 3, "disagree": 0}, "on_each_pair's_order": {"agree": 3, "disagree": 0}}, "r²SCAN against r²SCAN+rVV10": {"on_each_member's_sign": {"agree": 3, "disagree": 0}, "on_each_pair's_order": {"agree": 3, "disagree": 0}, "mean_difference": 0.433, "mean_absolute_difference_as_percent_of_the_mean_size": 2.2, "mean_absolute_difference_in_changes_between_members_as_percent_of_their_mean_size": 9.5}, "PBEsol against r²SCAN+rVV10": {"on_each_member's_sign": {"agree": 3, "disagree": 0}, "on_each_pair's_order": {"agree": 3, "disagree": 0}, "mean_difference": 0.833, "mean_absolute_difference_as_percent_of_the_mean_size": 4.3, "mean_absolute_difference_in_changes_between_members_as_percent_of_their_mean_size": 19.0}, "LDA against r²SCAN+rVV10": {"on_each_member's_sign": {"agree": 3, "disagree": 0}, "on_each_pair's_order": {"agree": 3, "disagree": 0}, "mean_difference": -0.3, "mean_absolute_difference_as_percent_of_the_mean_size": 1.5, "mean_absolute_difference_in_changes_between_members_as_percent_of_their_mean_size": 23.8}, "HSE06 against r²SCAN+rVV10": {"on_each_member's_sign": {"agree": 3, "disagree": 0}, "on_each_pair's_order": {"agree": 3, "disagree": 0}, "mean_difference": -0.4, "mean_absolute_difference_as_percent_of_the_mean_size": 2.0, "mean_absolute_difference_in_changes_between_members_as_percent_of_their_mean_size": 14.3}}}]}